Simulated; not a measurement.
{"formula": "KV4O8", "space_group": "I4/m", "property": "surface energy and work function", "of": {"face": "(0 0 1)", "termination": "KV4O8, with KV4O8 at 1.49 Å beneath it as cut"}, "method": {"name": "r²SCAN on a slab", "program": "dft", "known_error": "In our r²SCAN tests on four faces of Fe and Ni, work functions were 0.25 to 1.0 eV too low, and Fe's mean surface energy matched measurement; other magnets' are untested."}, "notes": ["The slab was started in the crystal's magnetic order, and no other was tried at the face.", "The surface stress is rough: in our test on one face of a metal, it went from 0.8 to 1.9 N/m with the mesh and the thickness.", "The moments are sizes, for each element's outermost atoms, however deep those lie. Each is within a sphere whose radius is about 0.4 of its atom's shortest bond, so a change in that bond at the face changes the value by that alone.", "The cut breaks 16.6 V–O (1.96 to 1.99 Å) and 8.3 K–O (2.89 Å) bonds per nm², for the two new faces together.", "The slab's atoms weren't shaken in DFT, so any distortion that orders the orbitals at the face may have been missed. In our tests with a U on six faces whose ions have a choice of orbitals, shaking lowered two surface energies, by 12 and 23%.", "The slab is bare and stoichiometric. A learned potential (PET-OMat) chose its cut and starting positions, from which r²SCAN relaxed it, with its middle held. A reconstruction may have been missed, and no other thickness was tried.", "The remaining notes are on the crystal's structure and ground state.", "Without a U, r²SCAN can turn an insulating oxide or halide with moments into a metal.", "r²SCAN can give a metal moments that are too large, or that the real one lacks, and can choose the wrong order."], "caution": "Some of these results are doubtful; see the notes after them.", "values": {"surface_energy_J_per_m2": 1.11, "work_function_eV": 4.43, "tensile_surface_stress_averaged_over_directions_N_per_m": -1.0, "outer_atoms_move_out_from_slab_middle_A": {"K": 0.4, "O": {"least": 0.19, "greatest": 0.29}, "V": -0.4}, "moment_within_spheres_of_topmost_atoms_μB": {"V": 0.31}, "their_moment_within_spheres_in_the_crystal_μB": {"V": 0.99}}, "structure": {"cell": {"a": 9.826, "c": 2.98}, "sites": [["K", "2a", 0, 0, 0], ["V", "8h", 0.145, 0.3277, 0], ["O", "8h", 0.0399, 0.666, 0], ["O", "8h", 0.3014, 0.6551, 0]], "relaxed_in": "r²SCAN", "starting_structure": "a calculated one from the Materials Project", "slab": {"atoms": 91, "thickness_A": 10.4, "surface_cell": {"a": 9.83, "b": 9.83, "gamma": 90.0}}}, "ground_state": {"method": "r²SCAN", "program": "dft", "energy_above_hull_meV_per_atom": 12, "magnetic_order": "ferromagnetic", "kind_of_order_is_decided_in_this_method": false}, "notes_on_the_results": {"notes": ["Relaxing moves K atoms by up to 1.5 Å, so the values are of a face that has rearranged, and may no longer end as it was cut.", "In r²SCAN+U (U = 1 eV on V) the crystal has a gap of 0.31 eV. Here it's relaxed and cut without the U, which our slabs keep only for closed shells, or for magnets with a clear gap. The slab's d or f electrons may still have settled in other orbitals than the crystal's, which isn't checked directly.", "The remaining notes are on the crystal's structure and ground state.", "Another structure of this formula, one from the Materials Project in space group I4/m, which starts out like the crystal and relaxes to a lower minimum, lies 8 meV per atom below the crystal."]}, "run_times": {"this_property": ["The learned potential PET-OMat, first guess at the structure, which DFT may not use (13 atoms): 9 s on 4 vCPUs (AMD EPYC).", "The learned potential PET-OMat, screening and relaxations of candidate slabs, 4 runs: from 80 s (at most 96 atoms, 1 face) to 4.3 min (at most 96 atoms, 13 faces) on 16 vCPUs (AMD EPYC), summing to 9.8 min.", "r²SCAN relaxation in a fixed cell (78 atoms, 28 k-points, spin-polarised, cell with vacuum, 14 steps): 26 s on one H100 GPU.", "r²SCAN relaxation in a fixed cell, 2 runs (spin-polarised, cell with vacuum, 9 steps): 3.4 min (91 atoms, 16 k-points) and 5.3 min (52 atoms, 42 k-points) on 16 vCPUs.", "r²SCAN single point, 6 runs (spin-polarised): from 1.9 min (26 atoms, 840 k-points) to 9.8 min (78 atoms, 60 k-points, cell with vacuum) on 16 vCPUs, summing to 22 min.", "Together these used 11 vCPU-hours and 26 s of an H100.", "These runs were for 3 cuts of its faces together."]}}